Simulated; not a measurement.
{"title": "A matched pair for the selective deposition of HfO₂: Hf(MeCp)₂Me(OMe), with no inhibitor, on oxidised Co and on SiO₂", "precursor": "Hf(MeCp)₂Me(OMe) [methoxo(methyl)bis(methylcyclopentadienyl)hafnium]", "series": ["Selective deposition: Hf(MeCp)₂Me(OMe) [methoxo(methyl)bis(methylcyclopentadienyl)hafnium], with no inhibitor, on two surfaces. The first is each member in turn, and the second is amorphous SiO₂ with 4.1 OH per nm²", "Selective deposition: each precursor, with no inhibitor, on two surfaces. The first is wurtzite CoO(0001) with 5.7 bridging OH per nm² (a model of cobalt's native oxide), and the second is amorphous SiO₂ with 4.1 OH per nm²"], "method": "Plane-wave PAW DFT, on periodic slabs. Learned potentials quenched any glass and proposed the poses and paths, and r²SCAN+rVV10 refined the lowest, so it gives the structures, bond lengths and charges. The other functionals' energies are single points on those structures, with hybrids only where the slab has a gap. A lower pose or path may exist, and only a few sorts of first reaction were searched.", "known_errors": "Such calculations failed our test of whether they predict a measured selectivity. A kinetic rule, which we fixed beforehand, turned their energies into a call of growth on one surface, on the other, or with no selectivity. It was right for 22 of 50 published cases (44%), where always saying “no selectivity” is right for 25. Of the 25 selective cases it got 6 and had 3 backwards, and it called 9 of the other 25 selective. Where all the functionals agreed it was right for 19 of 38. On 24 further cases it got 11, as does that same guess. This tests the slabs, the energies and that rule together, and says nothing of any one energy's accuracy. The simpler comparisons of rates that are given here weren't tested themselves, and neither they nor the methods' agreement should be read as a forecast of whether or where a film grows. Each surface is one small, ideal patch, which is taken to stay as it is. A rate is that of the most reactive site that was found, however scarce, so a face with few such sites can seem as reactive as one with many. Steps, grain boundaries, dirt, later reactions, the precursor's decomposition in the gas and the growth of nuclei are left out, so a ratio of first steps' rates isn't a film's selectivity. This method's transition states missed our check against measurements: r²SCAN+rVV10 put 18 of 19, mostly of small molecules on silicon and metals, lower against the gas than experiments do, and was off by 0.38 eV on average (76% of their mean size, or 3.7 decades in a rate at 250 °C), and rev-vdW-DF2 by 0.30 eV (59%). A second check judged r²SCAN+rVV10's mean errors by pass marks that we fixed beforehand. Its measurements are mostly of small molecules, and its desorptions mostly of weakly bound ones, near 200 K. The 55 free-energy barriers to desorption from metals were 22% off, mostly too high, which passes, but is no better than guessing one value for all (rev-vdW-DF2 was 30% off, mostly too low, and misses). Without Au and Ag r²SCAN+rVV10's error is 32%, which would miss. The 31 on bare oxides and graphite were 18% off, which passes (rev-vdW-DF2 was 29% off, and misses). The 20 prefactors of desorption were 1.5 decades off, mostly too high, which only just passes, but is no better than guessing one value for all. The 16 free-energy barriers to a first reaction on metals were 26% off, mostly too low, which misses (rev-vdW-DF2 was 26% off, mostly too low, and misses). The 14 free-energy barriers to a layer's decomposition on metals were 51% off, mostly too high, which misses, and is no better than guessing one value for all (rev-vdW-DF2 was 50% off, and misses). The worst was four times too high, in a perfect layer that left its fragments no free site, and 3 more layers gave no value. The 10 chances that a precursor reacts at a collision were 4.2 decades off, too high in 8, which misses, and is no better than guessing one value for all (rev-vdW-DF2 was 4.0 decades off, too high in 8, and misses). About half of those references are our estimates from the dose that saturates a face, whereas the calculation is for its best site. The 12 chances that H₂ or CH₄ reacts at a collision with a metal were 1.6 decades off, too high in 12, which passes (rev-vdW-DF2 was 1.0 decades off, too high in 10, and passes). The 43 full layers' densities were 27% off, which misses. On metals the outcome was right for 42 of 43 molecules that react on heating, and 18 of 27 that leave whole, which misses. Another 5 of its slowest cases hadn't ended. No rate was checked for a precursor of Mo, Ru or Hf, on a native oxide, or for any precursor on a layer. On the cobalt oxide, rev-vdW-DF2 and optB88-vdW nearly close the slab's gap (to 0.1 and 0.2 eV, against 0.9 in r²SCAN+rVV10 and 2.6 in HSE06-D3(BJ)), so their values there deserve less trust. For two layers' loss by heat they put the products 0.4 to 1.1 eV (18 to 36%) below r²SCAN+rVV10's, where HSE06-D3(BJ) put them 0.3 eV above. The SiO₂ slab isn't in its lowest form. The values here count from the slab as it was prepared, unless they say otherwise.", "definitions": "Energies are electronic ones, in eV, with no zero-point term. A binding energy, a top and a reaction energy count from the surface and the molecule apart, and are negative where they lie lower. A reaction's top is its highest saddle, or what stands in for one, and its products may lie higher still. Its barrier is that top above the whole molecule's bound state, as it's given. No barrier was searched between that state and the gas or a path's start, so the desorption barrier is taken as the binding's size. A reaction's values are those of the site where its path was followed, and its product may lie lower at another. A table of the fastest reaction's rates takes each method's own fastest at each temperature. A star marks what is bound to the surface, and ·H a molecule or ligand that has taken up a hydrogen.", "rates": {"about": "Rates are by transition-state theory, from each named method's energies on r²SCAN+rVV10's structures, with a value for each temperature. The spread is the range of the methods' logarithms. rev-vdW-DF2 and optB88-vdW are close kin, so their agreement shows little. Gases are ideal, with their translation, rigid rotation, symmetry number and spin. Calculated vibrations are r²SCAN+rVV10's harmonic ones, of the whole molecule and of the surface's light atoms that it engages. A small imaginary one counts as real, and any under 50 cm⁻¹ is raised to that. Estimated vibrations come from a rule of ours, which turns a gas's rigid motions into soft vibrations and is fitted to calculated ones, so their prefactors are only typical ones. On 919 calculated states, most of them outside that fit, it misses the free energy's thermal part by 12% on average (about 13-fold in a rate at 280 °C), and by far more with bulky ligands, so it's shifted to match a like calculated state where there is one. Every site is taken to cover 0.2 nm², to match the calculated one, to ignore its neighbours and to trap each molecule that strikes it while it's empty. Desorption follows from that by detailed balance. “At once” marks a constant over kT/h, about 10¹³ s⁻¹, where this theory fails and no spread is given. A reaction's rate is how fast an unreacted site is converted for good, if that were its only reaction. A product can fall back until its by-product leaves, or until a further step uses it up, which is assumed to take a second. Only the time that a site spends unreacted is counted, so a rate can exceed that step's. The rate includes the wait for a molecule, so it can't exceed the collisions, and methods that all reach that limit may still differ on the barrier. Tunnelling, other conformers and a weakly bound molecule's free gliding are left out, so the spread isn't the whole error. These are single steps on an ideal face, and not rates of growth.", "celsius": [150, 250, 350], "pressures_Pa": {"precursor": 10}}, "surfaces": {"oxidised Co": {"is": "wurtzite CoO(0001) with 5.7 bridging OH per nm² (a model of cobalt's native oxide)", "note": "A real native oxide is disordered, has the metal beneath it, and is closer to Co(OH)₂ and rock-salt CoO, whose Co has six bonds. Wurtzite stands in for those because a rock-salt slab had several orbital states within about 0.1 eV, between which repeated runs differed. No Hubbard U is applied to Co.", "slab's_band_edges_from_the_vacuum_eV": {"r²SCAN+rVV10": {"highest_filled": -4.19, "lowest_empty": -3.25}, "HSE06-D3(BJ)": {"highest_filled": -5.26, "lowest_empty": -2.65}}}, "SiO₂": {"is": "amorphous SiO₂ with 4.1 OH per nm²", "note": "This is one patch of 1.5 nm² of one glass, whose sites differ from each other and from other patches'. It has strained small rings, and hollows about 5 Å deep.", "its_form_here": "These are the values of another form of the surface, 0.02 eV below the prepared one in r²SCAN+rVV10, to which it relaxed once a molecule was taken off.", "slab's_band_edges_from_the_vacuum_eV": {"r²SCAN+rVV10": {"highest_filled": -7.93, "lowest_empty": -1.73}, "HSE06-D3(BJ)": {"highest_filled": -8.87, "lowest_empty": -1.54}}}}, "precursor_on_the_clean_surfaces": {"oxidised Co": {"cell": "1.40 nm², 120 atoms before the gas, 1×1 k-points and 540 eV", "whole_molecule": {"held_by": "1 bond between its Hf and the face's O, 1 bond between its O and the face's Co and 1 hydrogen bond between its O and the face's H", "shortest_distances_Å": {"its Hf to the face's O": 2.27, "its O to the face's Co": 2.03, "its O to the face's H": 1.87}, "its_most_stretched_bond": "Hf–O, by 14%", "bader_charge_of_the_bound_molecule_e": -0.01, "binding_energy_eV": {"r²SCAN+rVV10": -1.24, "rev-vdW-DF2": -0.83, "optB88-vdW": -1.17, "HSE06-D3(BJ)": -1.18, "spread": "0.41 eV (33%)"}, "vibrations": "calculated", "desorption": {"log10_prefactor_per_second_at_250_C": 21.2, "log10_rate_constant_per_second": {"r²SCAN+rVV10": [7.8, 10.4, 12.1], "rev-vdW-DF2": [12.8, "at once", "at once"], "optB88-vdW": [8.7, 11.1, 12.7], "HSE06-D3(BJ)": [8.5, 11.0, 12.6], "spread": [5.0, null, null]}}}, "fastest_reaction_by_r²SCAN+rVV10_at_250_C": {"equation": "O–H* + Hf(MeCp)₂Me(OMe) → O–Hf(MeCp)₂(OMe)* + CH₄", "sort": "exchange of its Me with the face's O–H", "lengths_at_its_top_Å": {"O–H, parting": 1.17, "Hf–C, parting": 2.58, "H–C, forming": 1.43, "Hf–O, forming": 2.1}, "barrier_eV": {"r²SCAN+rVV10": 0.56, "rev-vdW-DF2": 0.56, "optB88-vdW": 0.56, "HSE06-D3(BJ)": 0.62, "spread": "0.06 eV (11%)"}, "top_eV": {"r²SCAN+rVV10": -0.68, "rev-vdW-DF2": -0.27, "optB88-vdW": -0.61, "HSE06-D3(BJ)": -0.56, "spread": "0.41 eV (60%)"}, "reaction_energy_with_the_by_product_in_the_gas_eV": {"r²SCAN+rVV10": -2.34, "rev-vdW-DF2": -1.87, "optB88-vdW": -2.23, "HSE06-D3(BJ)": -2.23, "spread": "0.47 eV (20%)"}, "desorption_barrier_of_the_by_product_eV": {"r²SCAN+rVV10": 0.26, "rev-vdW-DF2": 0.22, "optB88-vdW": 0.3, "HSE06-D3(BJ)": 0.28, "spread": "0.08 eV (31%)"}, "vibrations": "calculated", "log10_prefactor_per_second_at_250_C": 12.9}, "log10_rate_of_the_fastest_reaction_per_site_per_second": {"r²SCAN+rVV10": [3.6, 2.1, 1.1], "rev-vdW-DF2": [-1.2, -1.9, -2.3], "optB88-vdW": [2.8, 1.4, 0.5], "HSE06-D3(BJ)": [2.3, 1.0, 0.1], "spread": [4.8, 4.0, 3.4]}, "other_reactions": [{"equation": "Hf(MeCp)₂Me(OMe) → Hf(MeCp)₂(OMe)* + Me*", "doubts": ["Some of these results are doubtful; see the notes after them."], "r²SCAN+rVV10": {"top_eV": -0.63, "reaction_energy_eV": -1.54}, "notes_on_the_results": {"doubts": ["At 250 °C its product mostly falls back.", "Another proposed path, which might be lower, came to nothing in DFT.", "A path with a saddle 0.27 eV lower was passed over, for its poorer product or its other stages."]}}, {"equation": "O–H* + Hf(MeCp)₂Me(OMe) → O–Hf(MeCp)₂Me* + MeOH", "r²SCAN+rVV10": {"top_eV": -0.38, "reaction_energy_with_the_by_product_in_the_gas_eV": 0.13}, "notes_on_the_results": {"doubts": ["A neighbouring proton served, and at the path's end its group hasn't got the reacting group's own in return."]}}]}, "SiO₂": {"cell": "1.45 nm², 101 atoms before the gas, 1×1 k-points and 540 eV", "whole_molecule": {"held_by": "1 hydrogen bond between its O and the face's H", "shortest_distances_Å": {"its O to the face's H": 1.56}, "its_most_stretched_bond": "Hf–O, by 4%", "bader_charge_of_the_bound_molecule_e": 0.09, "binding_energy_eV": {"r²SCAN+rVV10": -1.55, "rev-vdW-DF2": -1.45, "optB88-vdW": -1.84, "HSE06-D3(BJ)": -1.7, "ωB97M-V": -1.61, "spread": "0.39 eV (25%)"}, "vibrations": "calculated", "desorption": {"log10_prefactor_per_second_at_250_C": 20.0, "log10_rate_constant_per_second": {"r²SCAN+rVV10": [2.6, 6.0, 8.2], "rev-vdW-DF2": [3.8, 6.9, 9.0], "optB88-vdW": [-0.9, 3.1, 5.8], "HSE06-D3(BJ)": [0.8, 4.5, 6.9], "ωB97M-V": [1.9, 5.4, 7.7], "spread": [4.7, 3.8, 3.2]}}}, "fastest_reaction_by_r²SCAN+rVV10_at_250_C": {"equation": "O–H* + Hf(MeCp)₂Me(OMe) → O–Hf(MeCp)₂(OMe)* + CH₄", "doubts": ["Some of these results are doubtful; see the notes after them."], "sort": "exchange of its Me with the face's O–H", "lengths_at_its_top_Å": {"O–H, parting": 1.29, "Hf–C, parting": 2.41, "H–C, forming": 1.38, "Hf–O, forming": 3.57}, "barrier_eV": {"r²SCAN+rVV10": 0.81, "rev-vdW-DF2": 0.73, "optB88-vdW": 0.78, "HSE06-D3(BJ)": 0.91, "ωB97M-V": 1.0, "spread": "0.27 eV (33%)"}, "top_eV": {"r²SCAN+rVV10": -0.73, "rev-vdW-DF2": -0.72, "optB88-vdW": -1.06, "HSE06-D3(BJ)": -0.8, "ωB97M-V": -0.61, "spread": "0.45 eV (62%)"}, "reaction_energy_with_the_by_product_in_the_gas_eV": {"r²SCAN+rVV10": -2.88, "rev-vdW-DF2": -2.74, "optB88-vdW": -3.15, "HSE06-D3(BJ)": -2.94, "ωB97M-V": -2.95, "spread": "0.41 eV (14%)"}, "desorption_barrier_of_the_by_product_eV": "The products lie under 0.1 eV higher apart than where the path ended, which may be a strained state.", "vibrations": "calculated and estimated", "log10_prefactor_per_second_at_250_C": 12.4, "notes_on_the_results": {"doubts": ["Another proposed path, which might be lower, came to nothing in DFT."]}}, "log10_rate_of_the_fastest_reaction_per_site_per_second": {"r²SCAN+rVV10": [3.4, 3.3, 2.2], "rev-vdW-DF2": [3.9, 3.1, 2.1], "optB88-vdW": [3.7, 4.1, 4.0], "HSE06-D3(BJ)": [2.4, 3.6, 2.7], "ωB97M-V": [2.5, 2.9, 1.7], "spread": [1.5, 1.2, 2.3]}, "other_reactions": [{"equation": "O–H* + Hf(MeCp)₂Me(OMe) → O–Hf(MeCp)₂Me* + MeOH", "r²SCAN+rVV10": {"top_eV": -0.81, "reaction_energy_with_the_by_product_in_the_gas_eV": -1.07}}]}}, "comparison": {"about": "These are calculated steps on ideal slabs, and no forecast of whether or where a film grows, even where the methods agree. A rule that we built on such steps called 22 of 50 published cases of selective deposition rightly (44%), where always saying “no selectivity” gets 25. What follows comes from the same states as the rates above. The precursor's uptake is how often an empty site gains it for at least a second. Where the bound molecule stays that long, every collision is assumed to count, less any that a calculated saddle before that state turns back. Otherwise it's the collisions times the chance of its likeliest reaction that leaves its central atom there. It has a range where a product can fall back or carry that atom off, or where the whole molecule, if it ignored its neighbours, would fill most sites but leaves within a second, as the further step that uses that state up takes a second or no time. Where r²SCAN+rVV10 has a by-product leave within that second, its calculated exit is the further step, and gives no range.", "log10_of_the_precursor's_uptake_on_oxidised Co_over_that_on_SiO₂": {"r²SCAN+rVV10": [-0.5, -1.1, -1.1], "rev-vdW-DF2": ["-5.3 to -3.7", "-5.0 to -3.6", "-4.3 to -3.0"], "optB88-vdW": ["-1.3 to -0.3", "-2.7 to -1.4", "-3.5 to -2.3"], "HSE06-D3(BJ)": [-1.8, -2.7, -2.6], "spread": [4.8, 3.9, 3.2]}, "at_250_C": "By r²SCAN+rVV10, on oxidised Co the precursor is taken up by reacting (O–H* + Hf(MeCp)₂Me(OMe) → O–Hf(MeCp)₂(OMe)* + CH₄), at about 10^2 s⁻¹. On SiO₂ the precursor is taken up by reacting (O–H* + Hf(MeCp)₂Me(OMe) → O–Hf(MeCp)₂(OMe)* + CH₄), at about 10^3 s⁻¹. Its calculated uptake is at least tenfold faster on SiO₂ by all 4 methods. It's over 1 s⁻¹ on both by r²SCAN+rVV10, optB88-vdW and HSE06-D3(BJ)."}, "run_times": {"about": "Measured hours of all the calculations that this pair draws on, most of which other records share. A card is a GPU.", "programs": ["dft", "dft", "PET-MAD-S 1.6.0", "PET-OMat-S 1.0.0", "simple-dftd3 1.7"], "r²SCAN+rVV10": {"core_hours": 1750.3, "card_hours": 0.15}, "rev-vdW-DF2": {"core_hours": 56.55}, "optB88-vdW": {"core_hours": 55.8}, "HSE06-D3(BJ)": {"core_hours": 644.24, "card_hours": 0.06}, "ωB97M-V": {"core_hours": 0.22, "card_hours": 0.12}, "searches, and other runs": {"core_hours": 227.51, "card_hours": 0.21}}}